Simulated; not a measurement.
{"formula": "CrGeNbO6", "space_group": "P4_2nm", "property": "band gap", "method": {"name": "HSE06, without phonons or spin–orbit coupling", "program": "dft", "known_error": "In our tests on 44 magnetic insulators of 3d metals, HSE06 missed the measured gap, mostly an edge of absorption, by 0.7 eV on average, and was usually too wide."}, "notes": ["HSE06's band edges were sought on its k-mesh, at points where the ground state's bands lie at or near their edges, and where its own levels pointed to a narrower gap. So a place that symmetry doesn't fix is usually taken from those bands, and is only rough.", "Excitations within a partly filled d shell can absorb light far below this gap.", "Coordinates of k are in the reciprocal axes of the conventional cell.", "The remaining notes are on the crystal's structure and ground state.", "r²SCAN+U can choose the wrong magnetic order, or give one to a crystal that really has none."], "values": {"band_gap_eV": 3.3, "gap_type": "indirect", "valence_top_at": "M", "conduction_bottom_at": "Γ", "least_direct_gap_eV": 3.51, "least_direct_gap_at": "near k = (0.39, 0.39, 0.5)", "sizes_of_the_largest_moments_within_atomic_spheres_μB": {"Cr": 2.44}}, "structure": {"cell": {"a": 4.577, "c": 8.903}, "sites": [["Cr", "2a", 0, 0, 0], ["Ge", "2a", 0, 0, 0.3323], ["Nb", "2a", 0, 0, 0.6701], ["O", "4c", 0.1901, 0.1901, 0.1723], ["O", "4c", 0.1913, 0.1913, 0.4929], ["O", "4c", 0.2053, 0.2053, 0.8294]], "relaxed_in": "r²SCAN+U (U = 1 eV on Cr)", "starting_structure": "a calculated one from the Alexandria database"}, "ground_state": {"method": "r²SCAN+U", "program": "dft", "energy_above_hull_meV_per_atom": 22, "band_gap_eV": 2.08, "magnetic_order": "antiferromagnetic"}, "run_times": {"this_property": ["HSE06 single point with band energies (18 atoms, 75 k-points, bands at 8 k-points, spin-polarised): 66 s on 16 vCPUs (AMD EPYC)."]}}